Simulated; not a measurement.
{"formula": "Ba2HfO4", "space_group": "I4/mmm", "property": "point defect", "of": {"defect": "Nb on Hf's site"}, "method": {"name": "DD-RSH-CAM supercell at one k-point, with the atoms held where r²SCAN left them after a search in PBEsol, and corrected for its size", "program": "VASP 6.6.1, with our DFT code for the band gap and the permittivities, and pydefect 0.10.1 for the correction", "known_error": "Seventeen donors' levels were 0.19 eV from measured ones on average, but the six deeper than 0.1 eV were 0.4 off and the worst 1.7."}, "notes": ["Charges from +1 to −3 were calculated, in a supercell of 63 atoms whose images lie 11.1 Å apart. There, at one mean-value k-point, away from Γ, VASP relaxed 18 defect structures with PBEsol, and then, with r²SCAN, the best at each charge that the defect held. A relaxation stops, often at its first step in the second functional, once it is predicted to gain under 4 meV more in the first or 8 meV in the second, and that gain is counted. One that runs out of steps may have up to 50 meV left. The size correction (after Kumagai and Oba) uses a static permittivity of 19 to 34 by axis.", "Each charge's spin was chosen in PBEsol, at a k-point that splits degenerate levels, so a higher one may be the true one. Only the nearest neighbours are listed, so longer bonds may be left out.", "The remaining notes are on the crystal's structure and ground state.", "The gap in r²SCAN is typically 20 to 30% too narrow, by our tests."], "caution": "Some of these results are doubtful; see the notes after them.", "values": {"host_band_gap_eV": 6.09, "stable_charges": [1, 0, -1, -2], "transition_levels": [{"charges": "+1/0", "above_valence_band_eV": 4.36, "below_conduction_band_eV": 1.73}, {"charges": "0/-1", "above_valence_band_eV": 5.29, "below_conduction_band_eV": 0.8}, {"charges": "-1/-2", "above_valence_band_eV": 5.86, "below_conduction_band_eV": 0.23}]}, "structure": {"cell": {"a": 4.166, "c": 13.482}, "sites": [["Ba", "4e", 0, 0, 0.3524], ["Hf", "2a", 0, 0, 0], ["O", "4c", 0, 0.5, 0], ["O", "4e", 0, 0, 0.1561]], "relaxed_in": "r²SCAN", "starting_structure": "a calculated one from the Materials Project"}, "ground_state": {"method": "r²SCAN", "program": "our DFT code", "energy_above_hull_meV_per_atom": 0, "magnetic_order": "none"}, "notes_on_the_results": {"notes": ["VASP then ran DD-RSH-CAM on five of the defect's structures and on the perfect cell, with the atoms held. Those are the states that were stable in r²SCAN or might become so, and the hybrid hasn't tested any other charge. The valence-band top is the perfect cell's highest level, moved by r²SCAN's step from its k-point to the true top, and the gap of 6.1 eV is DD-RSH-CAM's by our DFT code. These values leave out spin–orbit coupling, which hardly changes the ground state's gap. DD-RSH-CAM's share of exact exchange falls from 100% at short range to 25% at long range, which is the inverse of the crystal's electronic permittivity, and is half way between at 0.3 Å. Where a band edge is made of d levels whose shell isn't full, DD-RSH-CAM's gap can be far too wide: by 1 to 3 eV in the monoxides from MnO to NiO (Liu et al., 2020, J. Phys.: Condens. Matter 32, 015502). In our tests it is 0.7 eV too wide in TiO₂, whose shell is empty, and in LiCoO₂, whose cobalt has no moment, it is 6.5 eV where HSE06 gives 4.2.", "As the Fermi level rises through the gap, the defect's charge goes from +1 to 0, then −1, then −2. (+1/0) lies 4.36 eV above the valence-band top and 1.73 eV below the conduction-band bottom. (0/−1) lies 5.29 eV above the valence-band top and 0.80 eV below the conduction-band bottom. (−1/−2) lies 5.86 eV above the valence-band top and 0.23 eV below the conduction-band bottom.", "Counting from the valence-band top, the study from r²SCAN's energies, in HSE06's gap of 4.9 eV, has (+1/0) at 3.82 eV; (0/−1) at 4.45 eV; (−1/−2) at 4.82 eV. That puts (+1/0) 1.03 eV, (0/−1) 0.40 eV and (−1/−2) 0.03 eV below HSE06's conduction-band bottom.", "At a charge of +1, it has 6 O at 2.01 to 2.04 Å, where Hf had 6 O at 2.09 Å. At a charge of 0, with one unpaired electron and 84% of the atoms' spin on one Nb, it has 6 O at 2.03 to 2.11 Å, where Hf had 6 O at 2.09 Å. At a charge of −1, with two unpaired electrons and 90% of the atoms' spin on one Nb, it has 6 O at 2.11 to 2.16 Å, where Hf had 6 O at 2.09 Å. At a charge of −2, with three unpaired electrons and 85% of the atoms' spin on one Nb, it has 6 O at 2.16 to 2.22 Å, where Hf had 6 O at 2.09 Å.", "In DD-RSH-CAM some of the charge is in a band at a charge of −3, so that state is left out.", "At a charge of −2, DD-RSH-CAM leaves a force of 0.9 eV/Å, net of any in the perfect cell, on an atom, so that state might gain up to some tenths of an eV by relaxing.", "Where Nb has a partly filled d or f shell, its levels are less sure, since its structures and spins are r²SCAN's, and a hybrid too can misplace such a shell. That near the conduction-band bottom, and at so high a charge, (−1/−2) may not lie in the gap at all, given the error of the correction for the cell's size."]}, "run_times": {"this_property": ["Our DFT code, r²SCAN DFPT permittivity and Born charges with their ground state (7 atoms, 72 k-points, further k-points of its own for the field's response): 18 s on 4 vCPUs (AMD EPYC).", "Our DFT code, RPA@r²SCAN dielectric matrix at one q-point with its ground state (7 atoms, 9 k-points, 1,050 empty bands, 150 eV screening cutoff): 12 s on 16 vCPUs (AMD EPYC).", "Our DFT code, DD-RSH-CAM single point (7 atoms, 75 k-points): 19 s on 16 vCPUs (AMD EPYC).", "Our DFT code, DD-RSH-CAM's screened stand-in single point with band energies (7 atoms, 75 k-points, bands at 6 k-points): 48 s on 16 vCPUs (AMD EPYC).", "Our DFT code, r²SCAN single point (7 atoms, 72 k-points): 5 s on 4 vCPUs (AMD EPYC).", "Our DFT code, HSE06 single point with band energies (7 atoms, 75 k-points, bands at 6 k-points): 46 s on 16 vCPUs (AMD EPYC).", "Our DFT code, r²SCAN single point with band energies (7 atoms, 147 k-points, bands at 4 k-points): 6 s on 4 vCPUs (AMD EPYC).", "Our DFT code, r²SCAN DFPT Γ-point phonons, permittivity and Born charges with their ground state (7 atoms, 72 k-points, further k-points of its own for the field's response): 35 s on 4 vCPUs (AMD EPYC).", "pydefect, finite-size charge corrections, 24 runs: 2 to 3 s each on 4 vCPUs, summing to 53 s.", "Its runs, timed or not, include those on the perfect crystal, and the semilocal search for the defect's structures."]}}